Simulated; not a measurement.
{"formula": "GaAl3O6", "space_group": "R-3", "property": "band gap", "method": {"name": "HSE06, without phonons or spin–orbit coupling, but for the values that name the coupling", "program": "dft"}, "notes": ["HSE06's band edges were sought on its k-mesh, at points where the ground state's bands lie at or near their edges, and where its own levels pointed to a narrower gap. So a place that symmetry doesn't fix is usually taken from those bands, and is only rough.", "Coordinates of k are in the reciprocal axes of the conventional cell."], "values": {"band_gap_eV": 6.89, "gap_type": "indirect", "valence_top_at": "near k = (0.13, 0.15, 0.17)", "conduction_bottom_at": "Γ", "least_direct_gap_eV": 6.93, "least_direct_gap_at": "Γ", "band_gap_with_spin_orbit_eV": 6.88}, "measured": ["Measured on Al3GaO6 (alloy, R-3c): band gap 7.88 eV (film, XPS energy-loss onset)."], "structure": {"cell": {"a": 4.816, "c": 26.233}, "sites": [["Ga", "6c", 0, 0, 0.0722], ["Al", "6c", 0, 0, 0.1751], ["Al", "6c", 0, 0, 0.3246], ["Al", "6c", 0, 0, 0.4272], ["O", "18f", 0.0011, 0.3114, 0.1259], ["O", "18f", 0.0115, 0.7051, 0.3746]], "relaxed_in": "r²SCAN", "starting_structure": "an ordered model of a disordered alloy, made by putting other elements into a structure from the Materials Project or the Crystallography Open Database and relaxing it with the learned potential PET-OMat"}, "ground_state": {"method": "r²SCAN", "program": "dft", "energy_above_hull_meV_per_atom": 13, "band_gap_eV": 5.83, "magnetic_order": "none"}, "notes_on_the_results": {"notes": ["The gap with spin–orbit coupling is HSE06's, less the 0.01 eV that the coupling takes from the gap in r²SCAN on this structure."], "on_the_method": {"known_error": "In our tests on 19 crystals other than halides to which it gave over 6 eV, HSE06 missed the measured gap, mostly an edge of absorption, by 0.65 eV on average, and was usually too narrow."}}, "run_times": {"this_property": ["HSE06 single point with band energies (20 atoms, 32 k-points, bands at 1 k-point): 14 s on 16 vCPUs (AMD EPYC).", "r²SCAN+SOC single point with band energies (20 atoms, 50 k-points, with a search for the band edges over many further k-points): 11 s on 16 vCPUs (AMD EPYC).", "Together these used 6.7 vCPU-minutes.", "Of these, the runs added for a study of the band edges with spin–orbit coupling (methods run: r²SCAN+SOC) used 2.9 vCPU-minutes.", "A calculation may also rest on runs that weren't added for it."]}}